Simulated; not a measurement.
{"formula": "GaAl3P4", "space_group": "P-43m", "property": "a dopant's or impurity's charge states, levels and formation energy", "of": {"defect": "interstitial O"}, "series": ["Guests between the atoms in GaAl3P4 (P-43m)", "O between the atoms in different crystals"], "results": {"r²SCAN": {"method": {"name": "r²SCAN supercell at one k-point, searched from several starting structures in PBEsol, corrected for its size, and set against HSE06's band edges, with the energies of the states that are stable or nearly so from a larger supercell of 96 atoms", "program": "VASP 6.6.1 for the supercells and the alignment of the band edges, and our DFT code for the host's permittivities, gap in HSE06 and competing phases, with our own scripts for the search, the relaxations and the size correction", "known_error": "As it's run here, against 10 measured levels of interstitials (all in Si or Ge), this method was 0.08 eV off on average, or 7% of the gap (18% at worst), where guessing mid-gap is 27% off. Any that it didn't find in the gap (2) count as at its edge. That passed our mark. The tests of the method as it's run here weren't blind: the calculation, and our rules for which values count, were refined after results on those cases had been seen, though nothing was fitted to them. Formation energies were checked only for 8 interstitial 3d metals in Si, and were 0.43 eV (16%) from measured ones on average, and mostly too low.", "formation_energies": "They are VASP's, all raised by 0.14 eV, which is our DFT code's difference from it on single points at a charge of 0, each with its own elements. That is because VASP's PAW files here are lighter."}, "values": {"host_band_gap_in_HSE06_eV": 2.31, "stable_charges": [0, -2], "transition_levels": [{"charges": "0/-2", "above_valence_band_eV": 1.64, "below_conduction_band_eV": 0.67}], "formation_energy_with_fermi_level_at_valence_band_top_eV": {"0": 2.77, "-2": 6.04}, "formation_energy_with_fermi_level_in_mid_gap_eV": 2.77, "growth_for_these_energies": {"favours_the_defect": "most", "chemical_potentials_from_elements_at_0_K_eV": {"O": -4.52}, "in_equilibrium_with": ["elemental P", "solid AlP from the Materials Project", "solid Al₂O₃ from the Materials Project"]}}, "bader_charges": {"method": "Bader's partition of r²SCAN's density in our DFT code, on VASP's structures and spins, in units of e. They are usually much smaller than formal charges.", "by_the_cell's_charge": {"0": {"guest": -1.65, "nearest_neighbours": [{"element": "Al", "count": 1, "mean_charge": 2.32, "in_the_perfect_crystal": 2.21}, {"element": "P", "count": 1, "mean_charge": -0.34, "in_the_perfect_crystal": -1.89}]}, "−2": {"guest": -1.73, "nearest_neighbours": [{"element": "Al", "count": 3, "mean_charge": 2.29, "in_the_perfect_crystal": 2.21}]}}}, "second_code": {"method": "Our DFT code repeated the stable states in r²SCAN as single points on VASP's structures and spins, with its own PAW files and its own energies of the elements. It then searched each for a lower electronic state, with the spin free and the atoms held. The structures, the band edges, any change in a larger supercell and any hydrogen-like estimate are taken from the first calculation, so those aren't checked.", "levels_above_valence_band": {"(0/−2)": {"VASP_eV": 1.64, "dft_eV": 1.62, "difference_as_percent_of_the_gap": -0.7}}, "formation_energy_from_the_elements_in_mid_gap": {"VASP_eV": -1.89, "dft_eV": -1.75, "difference_as_percent": 7.3}, "search_by_charge": {"0": "It found no state more than 0.05 eV lower.", "−2": "It found no state more than 0.05 eV lower."}}}, "HSE06": {"method": {"name": "HSE06 supercell at one k-point, with the atoms relaxed from where r²SCAN left them after a search in PBEsol, and corrected for its size, with r²SCAN's changes of energy in a larger supercell of 96 atoms", "program": "Our DFT code, after the semilocal runs in VASP 6.6.1, with our own scripts for the search, the relaxations and the size correction", "known_error": "As it's run here, against 9 measured levels of interstitials (all in Si or Ge), this method was 0.13 eV off on average, or 12% of the gap (28% at worst), where guessing mid-gap is 26% off. Any that it didn't find in the gap (2) count as at its edge. That missed our pass mark, since it lacked over a fifth of the levels. It gave no value for 1 more. The tests of the method as it's run here weren't blind: the calculation, and our rules for which values count, were refined after results on those cases had been seen, though nothing was fitted to them."}, "values": {"host_band_gap_eV": 2.31, "stable_charges": [0, -2], "transition_levels": [{"charges": "0/-2", "above_valence_band_eV": 1.67, "below_conduction_band_eV": 0.63}]}}, "DD-RSH-CAM": {"method": {"name": "DD-RSH-CAM supercell at one k-point, with the atoms relaxed from where r²SCAN left them after a search in PBEsol, and corrected for its size, with r²SCAN's changes of energy in a larger supercell of 96 atoms", "program": "Our DFT code, after the semilocal runs in VASP 6.6.1, with our own scripts for the search, the relaxations and the size correction", "known_error": "As it's run here, against 9 measured levels of interstitials (all in Si or Ge), this method was 0.23 eV off on average, or 20% of the gap (54% at worst), and mostly too high, where guessing mid-gap is 26% off. Any that it didn't find in the gap (2) count as at its edge. That missed our pass mark, since it lacked over a fifth of the levels. It gave no value for 1 more. The tests of the method as it's run here weren't blind: the calculation, and our rules for which values count, were refined after results on those cases had been seen, though nothing was fitted to them."}, "values": {"host_band_gap_eV": 2.46, "stable_charges": [0, -2], "transition_levels": [{"charges": "0/-2", "above_valence_band_eV": 1.78, "below_conduction_band_eV": 0.68}]}}}, "agreement": "The functionals r²SCAN, HSE06 and DD-RSH-CAM agree that this defect can turn negative (an acceptor level), and that it is stable at a charge of 0 and −2. A level counts here however deep it is, and needn't dope the crystal. The one level that can be compared is (0/−2): r²SCAN, HSE06 and DD-RSH-CAM put it 71%, 72% and 72% of the way up their gaps, and differ by 1% of the gap. These results aren't independent: the hybrids start from r²SCAN's structures and spins, or from each other's, and try no other charge, and r²SCAN takes HSE06's band edges.", "formation_energy_from_the_elements_in_mid_gap": {"about": "The guest comes from its element at 0 K, and any atom that it replaces returns to its own, so no compound limits their chemical potentials. The Fermi level is in the middle of HSE06's gap, and each method has its own lowest charge there. The elements have r²SCAN's structures and magnetic orders in each method, but for weak moments and moves worth under 0.05 eV, and any change that r²SCAN found in a larger supercell is added in each. Unless it's noted otherwise, the r²SCAN and rev-vdW-DF2 values are VASP's, shifted by our DFT code's difference from it on single points in r²SCAN. The HSE06 value comes from the same code and supercells as its levels, with no dispersion forces. The rev-vdW-DF2 value comes from single points in VASP on r²SCAN's structures and spins, at each charge within 0.5 eV of the lowest in r²SCAN. HSE06's and rev-vdW-DF2's formation energies haven't been checked against measurements.", "r²SCAN": {"program": "VASP, shifted towards our DFT code", "charge": 0, "energy_eV": -1.75}, "HSE06": {"program": "our DFT code", "charge": 0, "energy_eV": -1.63, "by_charge_with_fermi_level_at_valence_band_top_eV": {"0": -1.63, "−2": 1.72}}, "rev-vdW-DF2": {"program": "VASP, shifted towards our DFT code", "charge": 0, "energy_eV": -1.72}, "agreement": {"on_the_sign": "they agree", "spread_eV": 0.12, "spread_as_percent_of_the_mean_size": 7}}, "explaining_quantities": {"about": "These are for the first supercell, and the charges that came out stable, except those whose energy is only an estimate. Each functional relaxes from the last one's structure, and stops once it's predicted to gain under 8 meV more (16 in r²SCAN, after its first step), so distances may be a few hundredths of an Å off its own minimum, or still the last one's. One k-point can split bonds that should be equal, by as much as 6% for a soft centre in a narrow gap, and so a splitting of that size doesn't show a real distortion. A guest's move off its site may be false too. Orbitals are Kohn–Sham ones at the supercell's one k-point, which misses the band edges, and count from that functional's own valence-band top with no correction for the cell's charge, so they aren't transition levels. The nearest atoms needn't all be bonded.", "host_band_edges_on_r²SCAN's_structure_with_the_mean_potentials_aligned": {"r²SCAN": {"valence_band_top_eV": 0.0, "conduction_band_bottom_eV": 1.94}, "HSE06": {"valence_band_top_eV": -0.29, "conduction_band_bottom_eV": 2.02}}, "host_static_permittivity_in_r²SCAN_principal_values": [10.0, 10.0, 10.0], "r²SCAN": {"moments_and_shares": "within VASP's atomic spheres", "by_charge": {"0": {"no_atom_moved_in_this_functional": true, "nearest_atoms_Å": {"P": [1.61, 2.94], "Al": [1.71, 2.92]}, "largest_move_of_a_host_atom_Å": 0.46, "the_cell's_moment_μB": 0, "highest_filled_orbital": {"eV": -0.32, "percent_on_the_guest": 20}, "lowest_empty_orbital": {"eV": 2.31, "percent_on_the_guest": 1}}, "-2": {"nearest_atoms_Å": {"Al": [1.84, 1.84, 1.85], "P": [2.75]}, "largest_move_of_a_host_atom_Å": 0.43, "the_cell's_moment_μB": 0, "highest_filled_orbital": {"eV": -0.04, "percent_on_the_guest": 8}, "lowest_empty_orbital": {"eV": 2.48, "percent_on_the_guest": 1}}}}, "HSE06": {"moments_and_shares": "Hirshfeld's and Voronoi's, in our DFT code", "by_charge": {"0": {"nearest_atoms_Å": {"P": [1.6, 2.95], "Al": [1.7, 2.9]}, "largest_move_of_a_host_atom_Å": 0.47, "the_cell's_moment_μB": 0, "highest_filled_orbital": {"eV": -0.41, "percent_on_the_guest": 9}, "lowest_empty_orbital": {"eV": 2.71, "percent_on_the_guest": 1}}, "-2": {"nearest_atoms_Å": {"Al": [1.84, 1.84, 1.84], "P": [2.75]}, "largest_move_of_a_host_atom_Å": 0.43, "the_cell's_moment_μB": 0, "highest_filled_orbital": {"eV": -0.11, "percent_on_the_guest": 3}, "lowest_empty_orbital": {"eV": 2.87, "percent_on_the_guest": 1}}}}, "DD-RSH-CAM": {"moments_and_shares": "Hirshfeld's and Voronoi's, in our DFT code", "by_charge": {"0": {"nearest_atoms_Å": {"P": [1.57, 2.95], "Al": [1.68, 2.9]}, "largest_move_of_a_host_atom_Å": 0.44, "the_cell's_moment_μB": 0, "highest_filled_orbital": {"eV": -0.44, "percent_on_the_guest": 7}, "lowest_empty_orbital": {"eV": 2.89, "percent_on_the_guest": 1}}, "-2": {"nearest_atoms_Å": {"Al": [1.82, 1.82, 1.82], "P": [2.75]}, "largest_move_of_a_host_atom_Å": 0.45, "the_cell's_moment_μB": 0, "highest_filled_orbital": {"eV": -0.11, "percent_on_the_guest": 2}, "lowest_empty_orbital": {"eV": 3.04, "percent_on_the_guest": 1}}}}}, "structure": {"host": {"relaxed_in": "r²SCAN", "relaxed_by": "our DFT code", "cell": {"a": 5.473}, "sites": [["Ga", "1a", 0, 0, 0], ["Al", "3c", 0, 0.5, 0.5], ["P", "4e", 0.2502, 0.2502, 0.2502]], "starting_structure": "an ordered model of a disordered alloy, made by putting other elements into a structure from the Materials Project or the Crystallography Open Database and relaxing it with the learned potential PET-OMat"}, "defect_in_r²SCAN": {"supercell_vectors_Å": [[-5.473, -5.473, 5.473], [-5.473, 5.473, 5.473], [-5.473, 0.0, -10.945]], "the_16_nearest_atoms_from_the_guest_by_charge_Å": {"0": [["P", 1.13, 0.62, 0.96], ["Al", -0.74, -1.24, -0.91], ["Al", -0.45, 1.84, 2.22], ["P", -1.97, 0.3, -2.17], ["Al", 2.38, 1.81, -0.65], ["P", -1.93, -2.5, 0.69], ["Ga", 2.3, -1.04, 2.13], ["P", 0.88, -2.47, -2.09], ["P", -1.83, 3.04, 0.71], ["Al", -3.2, 1.67, -0.68], ["P", 0.9, 3.05, -2.02], ["Al", -0.48, 1.67, -3.39], ["P", -1.86, 0.34, 3.4], ["Ga", -3.23, -1.05, 2.04], ["P", 3.61, 0.33, -2.03], ["Ga", 2.25, -1.06, -3.41]], "-2": [["Al", 1.29, 0.93, 0.92], ["Al", -0.92, 0.93, -1.3], ["Al", -0.93, -1.3, 0.93], ["P", 0.27, -0.26, 2.72], ["P", -2.73, -0.27, -0.28], ["P", 0.3, 2.73, -0.3], ["Ga", 1.65, -1.63, -1.64], ["P", 0.27, -3.0, -0.27], ["P", 0.28, -0.23, -3.01], ["P", 3.02, -0.24, -0.27], ["Al", -3.91, 1.15, 1.11], ["Al", -1.11, 3.93, 1.11], ["Al", -1.1, 1.16, 3.92], ["P", -2.44, 2.47, 2.44], ["P", -2.41, -2.86, 2.39], ["P", 2.87, 2.4, 2.42]]}}}, "notes": {"on all the methods": ["Charges from +2 to −2 were calculated, in a supercell of 48 atoms whose images lie 9.5 Å apart. There, at one mean-value k-point, away from Γ, VASP relaxed 110 defect structures with PBEsol, and then, with r²SCAN, the best at each charge that the defect held. A relaxation stops, often at its first step in the second functional, once it is predicted to gain under 4 meV more in the first or 8 meV in the second (16 after its first step), and that gain is counted. One that runs out of steps may have up to 50 meV left. The size correction (after Kumagai and Oba) uses a static permittivity of 10.0. Of the structures in PBEsol, 72 began from random places, at charges of +1, 0 and −2, and eleven of these came to no usable end. An earlier best structure at each such charge was also relaxed further in PBEsol, towards a tolerance of 0.2 meV. Where PBEsol left other forms near the best there, the lowest few were relaxed in r²SCAN too. Last, eight in PBEsol began from the best structure of a nearby charge. That stage found no clearly lower state that is counted. Since the first supercell's size can decide between close structures, four more of them, at charges of 0 and −2, were relaxed in r²SCAN in a larger one too. No clearly lower state came of that.", "Only its likeliest places and some random ones were calculated, so a lower one may have been missed.", "A guest that takes a host atom's site, and leaves that atom between the others, can count as this defect too, but the search often misses such forms. The values aren't compared with those of the two as separate defects, which may cost less.", "Only the nearest neighbours are listed, so longer bonds may be left out.", "Every value leaves out spin–orbit coupling, which in r²SCAN narrows the host's gap by 0.02 eV (1%).", "The host was relaxed with its symmetry kept. On a coarser k-mesh that both codes took, VASP's gap with the supercell's PAW files differs from our DFT code's in HSE06 by +0.003 eV (+0.1%), and in DD-RSH-CAM by +0.009 eV (+0.4%).", "DD-RSH-CAM's share of exact exchange comes from the electronic permittivity in r²SCAN, and wasn't made self-consistent. Fitted to the screening in the random-phase approximation on r²SCAN's bands, its inverse range is 1.24 Å⁻¹.", "The search can still miss a lower structure. In 91 settled defects of a random sample, twelve further random starting structures at each charge that they held lowered the least energy at some Fermi level by over 0.1 eV in 11, in r²SCAN's first supercell. The median of those falls was 0.4 eV (17% of the gap), and the largest 1.9 eV. Counting unstable charges too, 27 of 424 states fell by over 0.1 eV. This record's search had one more round than was tested there, and how often that still misses a structure wasn't measured.", "To scale any error here, 0.1 eV is 4.3% of this crystal's gap in HSE06. The tests and other runs of ours that the methods' notes cite mostly used earlier builds of the programs."], "on r²SCAN": ["Aligned by the mean electrostatic potential, HSE06's valence-band top lies 0.29 eV below r²SCAN's, and its conduction-band bottom 0.08 eV above r²SCAN's, whose gap is 1.94 eV with the supercell's settings. Unless it is said below, a deep level stays put while those edges move, so its depth changes by that edge's shift.", "With r²SCAN, VASP also relaxed the states that are stable or nearly so in a larger supercell, of 96 atoms whose images lie 13.4 Å apart, and corrected them likewise. That changed their energies by +0.08 eV at 0, −0.07 eV at −1 and +0.06 eV at −2. The results include those changes, while the structures are the first cell's. Any other charge takes the change of the nearest one that was repeated. Counting from the valence-band top, the first cell alone gave (0/−2) at 1.65 eV.", "The level (0/−2) takes more than one electron at once (negative U), and there the charge −1 lies 0.93 eV higher with its hole self-trapped (and its self-interaction taken out).", "At a charge of −2, it has 3 Al at 1.84 Å. At a charge of 0, it has 1 P at 1.61 Å and 1 Al at 1.71 Å.", "These energies put the crystal 3 meV per atom above its competing phases of other formulas, which is within the functional's error, so it is taken as level with them, which narrows the chemical potentials' range or fixes them. From its element at 0 K, whatever else that would form, it costs 4.52 eV less.", "These further numbers aren't settled. The distortion that traps the hole costs 0.60 eV, so that its light would peak at 1.00 eV.", "With the Fermi level at the valence-band top, the formation energy is 5.33 eV at a charge of −1. By these runs that charge is never stable.", "O₂ is taken as no richer than at 1000 K and 1 bar, and all else is at 0 K.", "The chemical potentials rest on energies at 0 K in r²SCAN, by our DFT code, of the elements, the host and any competing phases, each relaxed within its symmetry and searched for lower magnetic states in small cells. Those phases were picked from lists of known and predicted crystals by earlier calculations and learned potentials' estimates, so one may have been missed. Unmeasured cells that seem to be only the host with a little of the guest weren't counted."], "on HSE06": ["Our DFT code then relaxed the perfect cell and six of the defect's structures in HSE06, on the same lattice. The perfect cell's atoms hardly moved. The valence-band top and the gap of 2.31 eV are HSE06's by our DFT code for the crystal's own cell, whose atoms were relaxed likewise, but on a k-mesh and with its symmetry kept. That hardly changed the gap.", "At each structure's end our DFT code searched for a lower electronic state, with the net spin free. The atoms were held in that search, so it can miss a state that is lower only once they have moved. For the states that count it found none more than 0.03 eV lower.", "With r²SCAN, VASP also relaxed the states that are stable or nearly so in a larger supercell, of 96 atoms whose images lie 13.4 Å apart, and corrected them likewise. That changed their energies by +0.08 eV at 0, −0.07 eV at −1 and +0.06 eV at −2. HSE06 wasn't run in that cell, and its energies at those charges are given the same changes. Any other charge takes the change of the nearest one that was repeated.", "As the Fermi level rises through the gap, the defect's charge goes from 0 to −2. (0/−2) lies 1.67 eV above the valence-band top and 0.63 eV below the conduction-band bottom. It takes more than one electron at once (negative U), and there the charge −1 lies 1.02 eV higher. No positive state was found to be stable in the gap (though the crossing (+1/0) lies only 0.22 eV inside the valence band).", "Counting from the valence-band top, the study from r²SCAN's energies, in the same gap, has (0/−2) at 1.64 eV.", "At a charge of −2, it has 3 Al at 1.84 Å. At a charge of 0, it has 1 P at 1.60 Å and 1 Al at 1.70 Å.", "The defect's own relaxation in HSE06 gained 0.02 eV at +2, 0.03 eV at +1, 0.01 eV at 0, 0.01 eV at −1 and 0.01 eV at −2."], "on DD-RSH-CAM": ["Our DFT code then relaxed the perfect cell and six of the defect's structures in DD-RSH-CAM, on the same lattice. The perfect cell's atoms moved by up to 0.01 Å, which gained 0.01 eV, and the defect's structures were given the same moves beforehand. The valence-band top and the gap of 2.46 eV are DD-RSH-CAM's by our DFT code for the crystal's own cell, whose atoms were relaxed likewise, but on a k-mesh and with its symmetry kept. That widened the gap by 0.01 eV. DD-RSH-CAM's share of exact exchange falls from 100% at short range to 13% at long range, which is the inverse of the crystal's electronic permittivity, and is half way between at 0.4 Å.", "At each structure's end our DFT code searched for a lower electronic state, with the net spin free. The atoms were held in that search, so it can miss a state that is lower only once they have moved. For the states that count it found none more than 0.03 eV lower.", "With r²SCAN, VASP also relaxed the states that are stable or nearly so in a larger supercell, of 96 atoms whose images lie 13.4 Å apart, and corrected them likewise. That changed their energies by +0.08 eV at 0, −0.07 eV at −1 and +0.06 eV at −2. DD-RSH-CAM wasn't run in that cell, and its energies at those charges are given the same changes. Any other charge takes the change of the nearest one that was repeated.", "As the Fermi level rises through the gap, the defect's charge goes from 0 to −2. (0/−2) lies 1.78 eV above the valence-band top and 0.68 eV below the conduction-band bottom. It takes more than one electron at once (negative U), and there the charge −1 lies 1.09 eV higher. No positive state was found to be stable in the gap (though the crossing (+1/0) lies only 0.11 eV inside the valence band).", "Counting from the valence-band top, the study from r²SCAN's energies, in HSE06's gap of 2.3 eV, has (0/−2) at 1.64 eV. That puts (0/−2) 0.67 eV below HSE06's conduction-band bottom.", "At a charge of −2, it has 3 Al at 1.82 Å. At a charge of 0, it has 1 P at 1.57 Å and 1 Al at 1.68 Å.", "At a charge of +2 it can rearrange, but the best such structure that was found misses being stable by 0.62 eV where it comes nearest: it has 1 P at 1.63 Å and 2 Al at 1.93 Å, and one P atom has moved 0.7 Å away from it.", "The defect's own relaxation in DD-RSH-CAM gained 0.04 eV at +2, 0.05 eV at +1, 0.04 eV at 0, 0.02 eV at −1 and 0.03 eV at −2."]}, "run_times": ["HSE06 single point, with a search for lower states, in our DFT code (48 atoms): 150 s on 8 vCPUs (AMD EPYC).", "HSE06 relaxation, with a search for lower states, in our DFT code, 7 runs (48 to 49 atoms): 208 to 994 s each on 8 vCPUs (AMD EPYC, Intel Xeon).", "HSE06 band edges of the host in our DFT code, 2 runs (8 atoms): 11 to 13 s each on 16 vCPUs (AMD EPYC, Intel Xeon).", "HSE06 relaxation of the host's own cell in our DFT code (8 atoms): 13 s on 8 vCPUs (AMD EPYC).", "DD-RSH-CAM single point, with a search for lower states, in our DFT code (48 atoms): 390 s on 8 vCPUs (Intel Xeon).", "DD-RSH-CAM relaxation, with a search for lower states, in our DFT code, 7 runs (48 to 49 atoms): 116 to 1,007 s each on 8 vCPUs (AMD EPYC, Intel Xeon).", "DD-RSH-CAM band edges of the host in our DFT code, 2 runs (8 atoms): 14 to 20 s each on 16 vCPUs (AMD EPYC, Intel Xeon).", "DD-RSH-CAM relaxation of the host's own cell in our DFT code (8 atoms): 17 s on 8 vCPUs (AMD EPYC).", "HSE06 single point of a reference in our DFT code (2 atoms): 10 s on 8 vCPUs (AMD EPYC).", "r²SCAN single point, with a search for lower states, in our DFT code, 3 runs (48 to 49 atoms): 25 to 41 s each on 8 vCPUs (AMD EPYC, Intel Xeon).", "r²SCAN single point of a reference in our DFT code (2 atoms): 9 s on 8 vCPUs (AMD EPYC)."]}